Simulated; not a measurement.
{"material": "amorphous SiO₂/largely crystalline HfO₂ with an oxide layer of 50% Be and 50% Ho, at 10.9×10¹⁴ cations/cm²", "family": "thinner and thicker dipole layers between amorphous silica and largely crystalline hafnia", "design": {"dopant": "Ho", "codopant": "Be", "share": 50, "cations": 12}, "added_cations_1e14_per_cm2": {"Be": 5.44, "Ho": 5.44}, "method": "Learned potentials made this structure. NEP89 quenched the two films, and PET-MAD relaxed them, and then, with every mass set to 25 u, melted the middle of the stack at 5000 K, held it at 3200 K for 4.5 ps, cooled it to 1400 K in 9 ps and then to 100 K, and relaxed it. r²SCAN in our DFT code at 500 eV (PAW, Γ point, dipole correction) then relaxed it for up to 12 steps, towards 0.12 eV/Å. Atoms tagged 0 stayed where the potentials put them, and those tagged 2 moved as one body. The undoped stacks' and crystalline oxides' values were calculated beforehand in our DFT code, with the same PAW files. A threshold shift is the vacuum step of a blank, which is the same stack with a layer of HfO₂, less this stack's. The learned potential is poor for open 4f shells, so it melted Y in place of Ho, and only the DFT relaxation tells the two apart. There Ho is trivalent, with its 4f electrons held in the core, so their levels are left out of the gap. The blank's layer has as many cations as this one. What HSE06 adds to the blank is taken from a blank with eight. No cell was tested for whether bonds still join the silica to the hafnia.", "check_against_measurements": "At this dose the method failed its check. With La, Al and Y, mean shifts from the blank were 0.37 V off, where predicting no shift gives 0.29, though the three came out in the measured order. From the stack with no layer, which wasn't the check's zero, they were 0.20 V off. The measured values were interpolated or scaled from other doses, and the other elements and quantities are unchecked at this one. No measured shift was compared for Be. No measured shift was compared for Ho.", "limits": "There is no silicon channel, gate metal or fixed charge, and the layer was put at the interface by hand. The potentials have no explicit long-range electrostatics. PET-MAD's energies favour large dipoles more than r²SCAN's do, so it probably exaggerates differences between layers. The slab's free faces can set its gap. The melt's height is fixed by an assumed volume for each oxide, which the added thickness mostly repeats.", "note": "This is one small glass. Its step scatters from glass to glass by 0.6 to 1.2 V, depending on the layer, so only the mean of many is a prediction. A state's shares are as our DFT code divides it among the atoms, and another division would give other shares.", "caution": "Some of these results are doubtful; see the notes after them.", "zero_of_the_shifts": "The blank only adds HfO₂ to HfO₂, which should shift nothing, yet its vacuum step lies 0.41 ± 0.05 V from that of the stack with no layer, for an unknown cause. So the zero of these shifts is unsure by about that much, and those from the blank were mostly more negative than the measured ones. This layer's mean shift is negative from the blank and positive from the stack with no layer, so the calculation doesn't show which way it moves a threshold.", "threshold_shift_of_all_cells_V": {"mean": -0.375, "standard_error": 0.075, "cells": 128, "mean_from_the_stack_with_no_layer": 0.035}, "r2SCAN": {"vacuum_step_hafnia_less_silica_eV": -1.576, "slab_gap_eV": 4.101, "highest_filled_state_shares": {"O": 0.94, "Si": 0.01, "Hf": 0.01, "Ho": 0.01, "Be": 0.02}, "lowest_empty_state_shares": {"O": 0.37, "Si": 0.0, "Hf": 0.63, "Ho": 0.0, "Be": 0.0}, "threshold_shift_V": 0.479, "largest_force_left_eV_per_angstrom": 0.046, "dopants": {"Be": {"effective_coordination_number": 3.2, "oxygen_bond_angstrom": 1.577, "share_of_its_oxygens_on_Si": 0.6, "share_of_its_oxygens_on_Hf": 0.33}, "Ho": {"effective_coordination_number": 5.35, "oxygen_bond_angstrom": 2.266, "share_of_its_oxygens_on_Si": 0.67, "share_of_its_oxygens_on_Hf": 0.21}}, "Si_O_Si_bridges": 38, "oxygens_on_one_Si": 20, "O_O_bonds": 0}, "structure_from_the_learned_potentials": {"cell_angstrom": [10.5, 10.5, 30.0], "elements": "O O Si O Si Si Si O O O O Si O O O O O O O Si O Si O Si O Si Si O O Si O Si O O O O O Si O O Si O Si Si O O Si O O O O Si Si O O O Si O Si O O O O O O O O Si O Si Si O O O O O Hf O O Hf Hf Hf O O Hf O O O O O Hf O O Hf Hf Hf Hf O O O O O Hf O Hf O O O Hf O O O O O O O Hf Hf Hf Hf Hf O Hf Hf O O O O O O Hf O O Hf O O O Hf O O Hf O O O Ho O Be O O Be O Ho O O O Ho Be Be O O O O O O Ho Be O O Be Ho Ho", "tags": "101011100100100101101010100100100100001110111010000001001110011101100010112121111111211222211212121111211221211222221111112121111111211112211111111111111111111111111111111", "positions_angstrom": [[3.516, 1.225, 10.137], [4.858, 1.587, 7.823], [4.915, 6.771, 9.801], [4.294, 5.002, 6.901], [10.188, 0.242, 11.391], [2.748, 0.415, 11.323], [8.442, 1.819, 13.594], [9.667, 4.363, 6.306], [8.791, 8.791, 8.449], [1.157, 0.853, 11.292], [9.619, 6.216, 7.969], [8.195, 3.984, 6.926], [6.525, 7.718, 13.809], [8.882, 0.385, 5.354], [7.023, 5.058, 6.57], [9.917, 3.404, 10.647], [2.601, 3.229, 6.09], [5.08, 3.135, 11.433], [7.389, 2.097, 10.291], [2.325, 1.642, 6.19], [10.378, 9.163, 11.931], [7.65, 1.052, 6.2], [2.836, 9.337, 11.193], [9.894, 7.629, 8.705], [9.834, 6.324, 19.277], [5.708, 5.776, 7.158], [1.197, 8.036, 6.43], [7.812, 8.689, 11.667], [0.794, 8.129, 8.027], [0.125, 5.529, 6.875], [5.547, 7.711, 11.041], [8.999, 10.402, 8.455], [2.305, 1.253, 7.794], [0.883, 9.633, 15.836], [0.942, 1.291, 5.448], [7.701, 0.554, 7.752], [5.988, 5.991, 8.746], [3.509, 1.893, 8.7], [5.682, 9.897, 12.803], [1.012, 3.929, 13.714], [1.701, 8.412, 15.18], [0.524, 9.231, 5.577], [6.306, 8.514, 12.322], [7.208, 8.006, 15.282], [9.272, 6.84, 12.852], [8.339, 3.732, 8.523], [9.24, 7.97, 11.71], [3.242, 3.494, 8.71], [4.696, 9.592, 7.266], [5.389, 7.23, 6.496], [7.774, 2.646, 6.147], [4.857, 0.524, 6.565], [4.173, 8.086, 7.174], [7.593, 4.237, 11.275], [3.883, 7.493, 8.668], [3.593, 0.827, 5.581], [8.462, 3.338, 10.053], [9.006, 3.258, 13.986], [2.104, 4.809, 12.899], [1.544, 5.079, 7.535], [6.196, 0.616, 5.667], [9.391, 1.023, 12.548], [4.058, 5.687, 10.6], [9.788, 7.309, 10.304], [0.556, 6.672, 5.809], [9.392, 0.281, 9.983], [4.441, 4.738, 16.016], [10.387, 0.167, 5.934], [2.803, 8.039, 6.313], [2.924, 4.26, 7.305], [6.636, 2.876, 11.509], [10.269, 0.291, 7.545], [5.001, 2.776, 21.376], [8.458, 1.081, 21.808], [6.034, 4.531, 22.822], [7.648, 2.795, 19.994], [1.76, 6.278, 23.799], [4.964, 6.296, 21.386], [3.008, 1.002, 20.088], [1.346, 6.296, 20.22], [6.507, 6.079, 18.27], [3.589, 0.818, 18.04], [8.037, 4.65, 17.656], [8.38, 8.009, 21.782], [9.445, 1.029, 23.576], [8.472, 4.481, 21.805], [7.436, 8.004, 18.44], [6.033, 1.031, 22.829], [8.231, 2.779, 23.923], [3.089, 8.029, 23.76], [6.922, 6.283, 22.204], [2.629, 2.713, 18.173], [0.427, 8.091, 20.672], [1.76, 9.775, 23.802], [4.005, 8.034, 21.924], [6.923, 2.78, 22.204], [1.598, 2.791, 20.001], [8.229, 6.273, 23.919], [0.484, 4.476, 20.61], [3.004, 4.51, 20.022], [9.422, 5.67, 15.353], [2.906, 8.057, 20.13], [9.446, 4.529, 23.564], [3.747, 0.721, 16.046], [6.737, 2.771, 17.916], [3.085, 1.027, 23.75], [0.008, 2.771, 22.86], [0.757, 7.405, 14.352], [6.923, 9.781, 22.207], [7.362, 5.988, 20.126], [2.5, 6.265, 21.96], [8.228, 9.775, 23.93], [0.007, 6.276, 22.863], [0.007, 9.775, 22.872], [6.032, 8.031, 22.831], [0.72, 4.524, 24.636], [4.01, 4.524, 21.88], [4.023, 1.032, 21.921], [6.589, 9.868, 18.204], [9.073, 4.481, 19.806], [3.404, 4.7, 17.866], [4.678, 9.412, 18.226], [9.445, 8.029, 23.572], [8.982, 8.092, 19.831], [3.087, 4.531, 23.748], [2.051, 4.699, 16.278], [0.483, 1.081, 20.559], [2.495, 9.798, 21.966], [8.062, 0.924, 17.87], [8.809, 8.303, 15.16], [3.21, 8.003, 18.074], [4.978, 9.773, 21.39], [0.719, 1.029, 24.646], [9.058, 1.112, 19.787], [9.885, 9.776, 19.074], [2.736, 7.704, 16.182], [10.072, 2.818, 18.988], [1.758, 2.776, 23.797], [0.718, 8.023, 24.644], [7.467, 9.952, 20.143], [1.412, 9.809, 20.16], [2.051, 6.269, 18.384], [2.13, 9.834, 18.281], [2.501, 2.779, 21.922], [0.149, 3.825, 15.692], [6.17, 2.651, 16.057], [4.04, 4.274, 11.064], [4.478, 2.725, 14.146], [7.994, 0.818, 14.765], [3.15, 5.26, 15.293], [0.257, 1.644, 15.681], [2.078, 0.815, 14.694], [1.228, 5.753, 11.918], [5.482, 4.217, 18.459], [5.53, 1.246, 18.477], [2.092, 7.766, 12.388], [9.709, 7.067, 14.515], [5.033, 3.48, 15.352], [3.016, 5.774, 13.825], [6.945, 2.098, 12.904], [4.617, 6.575, 18.147], [2.546, 9.194, 14.01], [7.053, 6.607, 16.228], [2.962, 3.746, 12.045], [9.429, 10.457, 16.174], [8.26, 5.596, 16.274], [6.635, 9.332, 16.129], [3.282, 1.124, 12.707], [3.924, 2.622, 12.701], [9.745, 4.68, 12.407], [5.635, 0.785, 14.504]]}, "structure_after_r2SCAN": {"cell_angstrom": [10.5, 10.5, 30.0], "elements": "O O Si O Si Si Si O O O O Si O O O O O O O Si O Si O Si O Si Si O O Si O Si O O O O O Si O O Si O Si Si O O Si O O O O Si Si O O O Si O Si O O O O O O O O Si O Si Si O O O O O Hf O O Hf Hf Hf O O Hf O O O O O Hf O O Hf Hf Hf Hf O O O O O Hf O Hf O O O Hf O O O O O O O Hf Hf Hf Hf Hf O Hf Hf O O O O O O Hf O O Hf O O O Hf O O Hf O O O Ho O Be O O Be O Ho O O O Ho Be Be O O O O O O Ho Be O O Be Ho Ho", "tags": "101011100100100101101010100100100100001110111010000001001110011101100010112121111111211222211212121111211221211222221111112121111111211112211111111111111111111111111111111", "positions_angstrom": [[3.422, 1.154, 10.086], [4.858, 1.587, 7.823], [4.853, 6.713, 9.752], [4.294, 5.002, 6.901], [10.12, 0.225, 11.417], [2.726, 0.252, 11.241], [8.23, 1.767, 13.506], [9.667, 4.363, 6.306], [8.791, 8.791, 8.449], [1.149, 0.742, 11.558], [9.619, 6.216, 7.969], [8.195, 3.984, 6.926], [6.428, 7.674, 13.545], [8.882, 0.385, 5.354], [7.023, 5.058, 6.57], [9.827, 3.316, 10.704], [2.601, 3.229, 6.09], [4.952, 3.115, 11.121], [7.319, 2.047, 10.187], [2.325, 1.642, 6.19], [10.217, 9.163, 11.955], [7.65, 1.052, 6.2], [2.709, 9.207, 10.908], [9.894, 7.629, 8.705], [9.574, 6.285, 18.83], [5.708, 5.776, 7.158], [1.197, 8.036, 6.43], [7.711, 8.668, 11.41], [0.794, 8.129, 8.027], [0.125, 5.529, 6.875], [5.432, 7.64, 10.963], [8.999, 10.402, 8.455], [2.305, 1.253, 7.794], [0.698, 9.539, 15.351], [0.942, 1.291, 5.448], [7.701, 0.554, 7.752], [5.988, 5.991, 8.746], [3.509, 1.893, 8.7], [5.606, 9.896, 12.536], [0.865, 3.709, 13.475], [1.551, 8.318, 14.748], [0.524, 9.231, 5.577], [6.232, 8.51, 12.118], [7.086, 7.946, 15.009], [9.038, 6.796, 12.702], [8.339, 3.732, 8.523], [9.135, 7.97, 11.619], [3.242, 3.494, 8.71], [4.696, 9.592, 7.266], [5.389, 7.23, 6.496], [7.774, 2.646, 6.147], [4.857, 0.524, 6.565], [4.173, 8.086, 7.174], [7.483, 4.197, 11.184], [3.883, 7.493, 8.668], [3.593, 0.827, 5.581], [8.415, 3.275, 10.03], [8.782, 3.201, 13.942], [1.895, 4.587, 12.576], [1.544, 5.079, 7.535], [6.196, 0.616, 5.667], [9.27, 1.046, 12.492], [3.887, 5.664, 10.486], [9.854, 7.334, 10.288], [0.556, 6.672, 5.809], [9.448, 0.32, 9.956], [4.317, 4.792, 15.658], [10.387, 0.167, 5.934], [2.803, 8.039, 6.313], [2.924, 4.26, 7.305], [6.495, 2.852, 11.342], [10.269, 0.291, 7.545], [4.726, 2.723, 20.91], [8.18, 1.028, 21.359], [5.757, 4.481, 22.357], [7.396, 2.736, 19.571], [1.482, 6.227, 23.334], [4.688, 6.248, 20.926], [2.729, 0.94, 19.619], [1.074, 6.264, 19.762], [6.257, 6.01, 17.832], [3.304, 0.776, 17.559], [7.834, 4.549, 17.273], [8.106, 7.953, 21.316], [9.167, 0.978, 23.111], [8.204, 4.429, 21.352], [7.133, 7.944, 18.065], [5.755, 0.98, 22.364], [7.953, 2.728, 23.458], [2.812, 7.979, 23.295], [6.645, 6.233, 21.738], [2.359, 2.676, 17.739], [0.151, 8.071, 20.216], [1.482, 9.724, 23.337], [3.732, 7.985, 21.469], [6.645, 2.729, 21.739], [1.327, 2.738, 19.542], [7.951, 6.222, 23.454], [0.224, 4.431, 20.15], [2.736, 4.466, 19.578], [9.319, 5.556, 15.047], [2.63, 8.02, 19.685], [9.169, 4.479, 23.099], [3.422, 0.724, 15.568], [6.5, 2.706, 17.498], [2.808, 0.976, 23.285], [-0.27, 2.72, 22.395], [0.636, 7.244, 13.994], [6.645, 9.73, 21.742], [7.106, 5.91, 19.687], [2.226, 6.22, 21.502], [7.95, 9.724, 23.464], [-0.27, 6.226, 22.398], [-0.271, 9.724, 22.407], [5.754, 7.98, 22.366], [0.442, 4.474, 24.171], [3.738, 4.475, 21.424], [3.745, 0.982, 21.458], [6.316, 9.826, 17.784], [8.816, 4.436, 19.358], [3.198, 4.674, 17.468], [4.402, 9.398, 17.79], [9.167, 7.979, 23.107], [8.723, 8.059, 19.366], [2.81, 4.48, 23.283], [1.912, 4.644, 15.872], [0.206, 1.018, 20.107], [2.228, 9.753, 21.508], [7.786, 0.893, 17.482], [8.695, 8.233, 14.969], [2.982, 7.963, 17.64], [4.711, 9.722, 20.912], [0.442, 0.979, 24.18], [8.788, 1.064, 19.352], [9.618, 9.732, 18.529], [2.618, 7.646, 15.739], [9.828, 2.768, 18.522], [1.481, 2.725, 23.332], [0.441, 7.973, 24.179], [7.242, 9.907, 19.711], [1.165, 9.765, 19.69], [1.797, 6.239, 17.94], [1.855, 9.776, 17.805], [2.228, 2.722, 21.46], [0.02, 3.684, 15.473], [5.978, 2.638, 15.641], [3.818, 4.172, 10.7], [4.334, 2.863, 13.767], [7.77, 0.706, 14.602], [3.015, 5.195, 14.897], [0.075, 1.526, 15.429], [1.73, 0.695, 14.217], [0.972, 5.573, 11.69], [5.248, 4.157, 18.06], [5.239, 1.21, 17.993], [2.087, 7.497, 12.037], [9.588, 6.989, 14.284], [4.911, 3.556, 14.962], [2.866, 5.6, 13.411], [6.77, 2.077, 12.743], [4.385, 6.544, 17.793], [2.381, 9.065, 13.562], [6.923, 6.506, 15.865], [2.732, 3.556, 11.655], [9.28, 10.352, 15.94], [8.111, 5.47, 15.925], [6.42, 9.224, 15.815], [3.394, 0.979, 12.569], [3.799, 2.581, 12.376], [9.518, 4.648, 12.406], [5.295, 0.829, 14.135]]}, "notes_on_the_results": {"known_limit": "Where our DFT code holds a lanthanide's 4f shell in the core, it uses pslibrary's PAW files with an added f projector. That projector was set by agreement with VASP, so a repeat in VASP isn't wholly independent. "}, "run_times": ["melt and quench of 2 cells with the learned potential PET-MAD, 64 runs (171 atoms): 2,297 to 5,352 s each on 4 vCPUs (AMD EPYC, Intel Xeon).", "r²SCAN relaxation in our DFT code, 128 runs (171 atoms): 134 to 730 s each on 16 vCPUs (AMD EPYC, Intel Xeon).", "HSE06 single point in our DFT code, 4 runs (171 atoms): 404 to 484 s each on 16 vCPUs (AMD EPYC)."]}